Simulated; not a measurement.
{"step": "the O vacancy + H₂ → 2 H on its cations", "site": "a vacancy of O", "place": "2.4 Å into the amorphous In₂O₃ from interface 1, amorphous In₂O₃ under amorphous HfO₂", "stack": "amorphous HfO₂ on amorphous In₂O₃", "series": ["the reactions of one O vacancy (at O130, a vacancy of O) in a stack of amorphous HfO₂ on amorphous In₂O₃, by the reagent", "the step the O vacancy + H₂ → 2 H on its cations, at the O vacancy of amorphous In₂O₃ in a stack of amorphous HfO₂ on amorphous In₂O₃, by its depth at interface 1, amorphous In₂O₃ under amorphous HfO₂"], "model": "The clean cell has 250 atoms and is 11.0 × 11.0 Å in the plane. It repeats 14 Å of amorphous In₂O₃ and 12 Å of amorphous HfO₂, with no vacuum. The periodic stack has 14 Å of amorphous In₂O₃ and 12 Å of amorphous HfO₂, with two abrupt interfaces and no hydrogen. Both glasses were melted and quenched together, with walls to keep their cations from mixing, on the learned potential NEP89, and then annealed on the learned potential PET-MAD, while a restraint kept the layers from polarising along the normal. This one was chosen from 8 that r²SCAN relaxed, by their energies, gaps, built-in fields and odd coordinations. r²SCAN aged it by keeping whichever of 420 local disturbances lowered it without ordering the glass further, and relaxed its atoms and its period at a fixed area. It is one model of many possible local structures.", "method": "Plane-wave PAW DFT in our DFT code, with waves that fade out about a cutoff of 510 eV and end at 561, the one k-point (¼, ¼, ¼) and 0.01 eV of Gaussian smearing. A model of springs sketched routes for this step, with its possible partners and the sides from which they meet. PET-MAD and another learned potential followed those, and proposed 3 routes. The meta-GGA r²SCAN took a single point at each one's top, and relaxed the ends of each, with all atoms free in a fixed lattice. It ran a climbing-image nudged elastic band of five inner images on 2 of them, and the one with about the lowest top is given, with a preference for the named bonds and for low ends. The screened hybrid HSE06 then relaxed that route's ends and band again. The values in the double range-separated hybrid HISS are single points on HSE06's structures. The values in r²SCAN+rVV10 and the GGA RPBE are single points on r²SCAN's structures. The periodic images of each stage's fitted dipole are removed by this study's own model of layered dielectrics. Every functional's start, top and end were solved with a search for lower electronic states. This is one step at one site of one model, and another mechanism can be lower. The energies have no vibrations, tunnelling or temperature.", "known_errors": "Against 10 measured activation energies of H₂'s reaction with dangling bonds and of the H's loss, with zero-point terms, HSE06 was 0.35 eV off on average (16% of their size). That missed our marks, but beat predicting no change between like cases. The others' mean misses were: HISS 0.36 eV (17%), r²SCAN 0.39 eV (18%). At the Si and Ge of a channel, its barriers counted from H₂ in the gas were on average 0.33 eV too low (21%), and its energies to free an H atom 0.48 eV too high (18%). Some of the measured barriers count from H₂ dissolved in the oxide, which could move that first error by 0.1 eV (6%) either way. Those are all in Si, SiGe, SiC or SiO₂, and no other material's, passivant's or step's energy was checked. In 162 cases drawn at random, a wider search from another seed found a top over 0.1 eV lower in r²SCAN for 11, by up to 1.05 eV (65% of its barrier). In 124 cases, VASP's r²SCAN barrier on the same structures differed by 0.01 eV on average (0.9%).", "notes": ["In HSE06 the program warned that an end may lie above its minimum, which would make the barrier from it too low.", "In HSE06 and r²SCAN an atom over 5 Å away moves by over 0.4 Å between the ends, so the energies may include a change in the stack itself.", "The two paths differ in whether In1–O225, In24–O174, In1–O91, In8–O239 and In46–O225 change, so some of the functionals' spread may come from that.", "In HSE06, HISS, r²SCAN, r²SCAN+rVV10 and RPBE the start has two electrons in the stack's own bands, or on atoms further from the site. Its energy then may depend on this thin cell, so no barrier or reaction energy uses it."], "conventions": "The reaction energy is the end's less the start's. Each is this route's own local minimum, with the reactants or the products side by side, and their lowest form can lie well under it. Atoms keep their numbers in the clean stack, but for added ones and the site's own H, which follow those, and z runs across the layers. Each near atom is given in one periodic image, so a bond may cross the cell's edge. An IAO charge is an atom's charge in our DFT code's intrinsic atomic orbitals.", "bonds_in_HSE06": {"broken": ["In1–O225", "In13–O90", "In20–O117", "In21–O104", "In24–O174", "In29–O91", "In34–O86", "H251–H252"], "formed": ["In1–O91", "In5–O104", "In8–O239", "In13–O174", "In20–H251", "In21–H252", "In38–O104", "In44–H251", "In44–H252", "In46–O225"]}, "reverse_barrier_eV": {"HSE06": 0.91, "HISS": 0.96, "r²SCAN": 0.98, "r²SCAN+rVV10": 0.99, "RPBE": 1.22}, "paths": {"HSE06": {"distance_along_it_angstrom": [0.0, 1.48, 2.86, 4.24, 5.9, 7.16, 8.79], "uncorrected_energy_eV": [0.0, 0.07, 1.19, 0.48, 0.32, 0.35, 0.29], "lengths_angstrom": {"In1–O91": [2.62, 2.6, 2.29, 2.24, 2.25, 2.25, 2.26], "In1–O225": [2.22, 2.28, 2.32, 2.38, 2.62, 2.57, 2.58], "In5–O104": [4.04, 3.82, 3.37, 3.31, 2.32, 2.27, 2.24], "In8–O239": [2.53, 2.39, 2.27, 2.33, 2.21, 2.19, 2.22], "In12–H251": [2.46, 2.54, 2.57, 2.26, 2.94, 3.16, 3.98], "In13–O90": [2.24, 3.02, 3.1, 3.1, 3.16, 3.12, 3.12], "In13–O174": [2.91, 2.19, 2.16, 2.16, 2.15, 2.18, 2.18], "In20–O117": [2.35, 2.39, 2.49, 2.53, 2.6, 2.58, 2.98], "In20–H251": [5.13, 5.21, 4.89, 4.07, 3.17, 2.93, 1.98], "In21–O104": [2.12, 2.11, 2.16, 2.2, 3.08, 3.29, 3.18], "In21–H252": [2.45, 2.48, 2.68, 2.5, 2.1, 2.1, 1.9], "In24–O174": [2.27, 2.8, 2.93, 2.93, 3.04, 2.7, 2.6], "In29–O91": [2.32, 2.31, 2.89, 3.18, 3.3, 3.35, 3.09], "In29–H251": [2.46, 2.41, 2.5, 3.22, 3.98, 4.13, 5.07], "In34–O86": [2.39, 2.49, 2.54, 2.56, 2.54, 2.58, 2.71], "In38–O104": [3.69, 3.58, 3.36, 3.26, 2.9, 2.76, 2.33], "In44–H251": [2.66, 2.71, 2.07, 1.8, 1.78, 1.79, 1.87], "In44–H252": [3.39, 3.44, 2.96, 3.1, 2.83, 2.8, 1.99], "In46–O225": [2.65, 2.43, 2.33, 2.31, 2.31, 2.28, 2.29], "H251–H252": [0.75, 0.75, 1.04, 2.2, 2.42, 2.46, 2.61]}}, "r²SCAN": {"distance_along_it_angstrom": [0.0, 1.36, 2.65, 3.8, 5.25, 6.56, 8.11], "uncorrected_energy_eV": [0.0, 0.17, 1.4, 0.82, 0.71, 0.49, 0.44], "lengths_angstrom": {"In5–O104": [4.01, 3.75, 3.37, 3.32, 2.63, 2.29, 2.24], "In12–H251": [2.46, 2.5, 2.51, 2.24, 2.77, 3.17, 3.97], "In13–O90": [2.23, 2.88, 2.96, 2.98, 3.05, 3.04, 3.02], "In13–O174": [2.92, 2.23, 2.2, 2.19, 2.18, 2.2, 2.22], "In20–O117": [2.33, 2.37, 2.43, 2.45, 2.49, 2.52, 2.87], "In20–H251": [5.13, 5.21, 4.81, 4.12, 3.3, 2.91, 1.97], "In21–O104": [2.12, 2.12, 2.17, 2.23, 2.7, 3.3, 3.23], "In21–H252": [2.45, 2.49, 2.66, 2.53, 2.15, 2.08, 1.91], "In29–O91": [2.36, 2.33, 2.87, 3.12, 3.25, 3.29, 2.99], "In29–H251": [2.46, 2.43, 2.57, 3.18, 3.9, 4.17, 5.11], "In34–O86": [2.39, 2.48, 2.52, 2.56, 2.56, 2.62, 2.74], "In38–O104": [3.65, 3.48, 3.31, 3.21, 2.79, 2.61, 2.28], "In44–H251": [2.65, 2.69, 2.05, 1.82, 1.78, 1.79, 1.86], "In44–H252": [3.38, 3.42, 2.96, 3.14, 2.86, 2.82, 2.0], "H251–H252": [0.75, 0.75, 1.1, 2.17, 2.4, 2.48, 2.59]}}}, "hydrogen's_vibrations_in_r²SCAN": {"moving_atoms_with_all_others_held": ["H251", "H252"], "harmonic_modes_per_cm": {"start": [433, 550, 654, 708, 785, 4143], "top": ["969i", 589, 903, 968, 1163, 1311], "end": [567, 722, 875, 1083, 1309, 1408]}, "zero_point_energy_to_add_eV": {"barrier": {"H": -0.145, "D": -0.103}, "reverse_barrier": {"H": -0.064, "D": -0.045}, "reaction_energy": {"H": -0.081, "D": -0.057}}}, "rates": {"about": "Estimates as (kT/h) exp(−barrier/kT), with any zero-point term above, and with no entropy or tunnelling. They are for atoms that already lie as at that end, so the supply of a reactant isn't in them. A barrier under 0.15 eV has none, nor has a path with no top between its ends, or an end that is held or that lies over a dip. The isotope ratio is from the harmonic partition functions of the modes above. An error of 0.1 eV is a factor of 18 at 125 °C, and of 6 at 400 °C.", "reverse at 125 °C": {"log10_per_second": {"HSE06": 2.2, "HISS": 1.6, "r²SCAN": 1.3, "r²SCAN+rVV10": 1.2, "RPBE": -1.7}, "spread_in_decades": 3.9, "rate_over_that_with_D_for_every_moving_H": 1.9}, "reverse at 400 °C": {"log10_per_second": {"HSE06": 6.8, "HISS": 6.4, "r²SCAN": 6.3, "r²SCAN+rVV10": 6.2, "RPBE": 4.5}, "spread_in_decades": 2.3, "rate_over_that_with_D_for_every_moving_H": 1.6}}, "electrons_in_HSE06": {"gap of amorphous In₂O₃, eV": 2.04, "start": {"iao_charges": {"H251": -0.01, "H252": 0.09, "In44": 1.17, "In21": 1.17, "In12": 1.18, "In29": 1.21}}, "top": {"iao_charges": {"H251": -0.02, "H252": -0.16, "In44": 0.96, "In21": 1.08, "In12": 1.21, "In29": 1.16}, "localised orbitals over the valence edge of amorphous In₂O₃": [{"eV": 2.08, "spin": "both", "filling": 1.0, "largest_shares": {"H252": 0.18, "H251": 0.15, "In44": 0.1, "O104": 0.1}}]}, "end": {"iao_charges": {"H251": -0.17, "H252": -0.21, "In44": 1.03, "In21": 1.09, "In12": 1.22, "In29": 1.23}, "localised orbitals over the valence edge of amorphous In₂O₃": [{"eV": 0.32, "spin": "both", "filling": 1.0, "largest_shares": {"H251": 0.23, "O104": 0.15, "O117": 0.11, "H252": 0.08}}]}}, "ends_in_HSE06": {"start": [{"atom": "H251", "bonds_angstrom": {"H252": 0.755}}, {"atom": "H252", "bonds_angstrom": {"H251": 0.755}}, {"atom": "In44", "bonds_angstrom": {"O104": 1.97, "O96": 2.079, "O112": 2.087, "O239": 2.107}, "bond_angles_degrees": [85.6, 89.3, 95.3, 113.7, 129.9, 130.7]}, {"atom": "In21", "bonds_angstrom": {"O225": 2.065, "O220": 2.065, "O104": 2.116, "O89": 2.129, "O113": 2.427}}, {"atom": "In12", "bonds_angstrom": {"O111": 2.064, "O107": 2.09, "O61": 2.121, "O220": 2.202, "O87": 2.29}}, {"atom": "In29", "bonds_angstrom": {"O102": 2.09, "O250": 2.092, "O112": 2.149, "O87": 2.266, "O91": 2.322}}], "end": [{"atom": "H251", "bonds_angstrom": {"In44": 1.866, "In20": 1.975}, "bond_angles_degrees": [110.1]}, {"atom": "H252", "bonds_angstrom": {"In21": 1.901, "In44": 1.992}, "bond_angles_degrees": [110.9]}, {"atom": "In44", "bonds_angstrom": {"H251": 1.866, "H252": 1.992, "O112": 2.166, "O239": 2.195, "O96": 2.214, "O104": 2.234}}, {"atom": "In21", "bonds_angstrom": {"H252": 1.901, "O225": 2.08, "O220": 2.117, "O89": 2.162, "O113": 2.175}}, {"atom": "In12", "bonds_angstrom": {"O111": 2.07, "O107": 2.114, "O220": 2.149, "O61": 2.18, "O87": 2.256}}, {"atom": "In29", "bonds_angstrom": {"O250": 2.049, "O102": 2.083, "O112": 2.107, "O87": 2.136}, "bond_angles_degrees": [83.1, 88.3, 99.9, 117.1, 128.4, 128.7]}]}, "near_atoms_in_HSE06_angstrom": {"start": {"H252": [-0.3, 0.54, -0.1], "H251": [-0.11, 0.2, -0.75], "In29": [2.16, -0.06, 0.13], "Hf142": [-0.6, -1.23, 2.0], "O250": [0.86, 0.38, 1.71], "O113": [-1.96, 0.54, 1.38], "O89": [-1.6, -1.79, 0.25], "In21": [-2.5, -0.22, -0.86], "O116": [1.16, -2.12, 1.34], "O112": [1.48, -1.36, -1.43], "O87": [1.88, 1.51, -1.47], "In12": [-0.18, 2.52, -1.59], "In44": [-0.05, -1.41, -2.86], "O107": [-0.19, 3.14, 0.4], "O220": [-2.23, 1.76, -1.39], "Hf139": [-1.53, 2.59, 1.92], "In18": [2.14, -3.08, -0.42], "O102": [3.63, 1.32, 0.67], "O104": [-2.0, -1.21, -2.66], "O111": [-0.02, 1.97, -3.57], "In38": [-2.98, -3.32, 0.2], "O96": [1.25, -0.57, -4.24], "In15": [2.2, 1.5, -3.66], "O91": [3.92, -1.58, 0.19], "O239": [0.57, -3.4, -3.21], "O225": [-4.39, -0.96, -1.23], "In8": [2.71, -2.09, -3.5], "O61": [0.73, 4.4, -1.97], "In24": [1.23, 4.67, 0.51], "In5": [-0.47, -4.89, -1.93], "O174": [2.71, 3.73, 1.94], "In17": [5.32, -0.02, 0.2], "In23": [0.0, 0.67, -5.73], "In20": [-3.1, -1.98, -4.3], "O117": [-1.86, -0.44, -5.57], "O90": [-5.13, -3.81, -0.06], "In46": [-5.46, 0.53, -3.14], "In1": [5.29, -2.66, -1.76], "O97": [-4.53, -0.59, -4.62], "O233": [-1.82, -3.29, -5.27], "In13": [4.51, 5.49, 0.47], "In34": [5.36, 3.71, -4.22], "O86": [-4.17, 5.32, -5.18]}, "top, those over 0.1 Å from the start": {"H252": [0.0, 0.0, 0.0], "H251": [-0.33, -0.04, -0.99], "In29": [1.92, -0.01, 0.12], "Hf142": [-0.55, -1.1, 1.95], "O250": [1.15, 0.35, 2.04], "O113": [-1.8, 0.57, 1.52], "In21": [-2.38, -0.36, -1.17], "O116": [1.22, -2.05, 1.22], "O112": [1.75, -1.38, -1.58], "In12": [-0.28, 2.45, -1.6], "In44": [-0.06, -1.11, -2.74], "O220": [-2.33, 1.74, -1.43], "In18": [2.24, -3.07, -0.47], "O102": [3.6, 1.14, 0.63], "O104": [-2.02, -1.82, -2.72], "O111": [-0.04, 2.07, -3.62], "In38": [-2.81, -3.44, 0.1], "O96": [1.22, -0.48, -4.29], "O91": [4.16, -1.84, -0.01], "O239": [0.61, -3.23, -3.33], "O225": [-4.38, -0.86, -1.43], "In8": [2.62, -2.18, -3.5], "O61": [0.62, 4.45, -1.97], "In24": [0.95, 4.81, 0.37], "In5": [-0.45, -4.73, -2.1], "O174": [2.98, 3.72, 2.18], "In17": [5.35, -0.12, 0.11], "In20": [-3.16, -2.13, -4.38], "O90": [-4.88, -3.75, -0.05], "In46": [-5.39, 0.39, -3.11], "In1": [5.33, -2.77, -1.74], "O233": [-1.8, -3.29, -5.44], "In13": [4.1, 5.15, 1.0], "In34": [5.29, 3.57, -4.19], "O86": [-4.14, 5.26, -5.26]}, "end, those over 0.1 Å from the start": {"H252": [-0.54, 0.03, -1.27], "H251": [-1.72, -0.65, -3.5], "In29": [1.81, 0.15, 0.05], "O250": [0.66, 0.46, 1.71], "O89": [-1.63, -1.83, 0.4], "In21": [-2.34, -0.08, -0.66], "O116": [1.22, -2.04, 1.37], "O112": [1.6, -1.31, -1.45], "O87": [1.73, 1.64, -1.48], "In12": [-0.31, 2.58, -1.67], "In44": [-0.18, -1.33, -2.68], "O220": [-2.33, 1.87, -1.47], "O102": [3.53, 1.18, 0.61], "O104": [-1.78, -2.81, -2.18], "O111": [-0.02, 2.15, -3.67], "In38": [-2.68, -3.54, -0.16], "O96": [1.23, -0.44, -4.13], "O91": [4.2, -1.82, 0.04], "O239": [0.75, -3.2, -3.34], "O225": [-4.18, -0.76, -1.37], "O61": [0.61, 4.53, -1.99], "In24": [0.99, 4.81, 0.32], "In5": [-0.57, -4.69, -2.07], "In23": [0.05, 0.83, -5.75], "In20": [-2.98, -2.12, -3.9], "O117": [-1.77, -0.16, -5.8], "O90": [-4.8, -3.71, -0.06], "In46": [-5.23, 0.4, -3.03], "In1": [5.27, -2.79, -1.7], "O97": [-4.34, -0.72, -4.57], "O233": [-1.8, -3.09, -5.34], "In13": [4.1, 5.21, 0.94], "In34": [5.21, 3.48, -4.2], "O86": [-4.09, 5.3, -5.25]}}, "other_routes_in_r²SCAN": ["Its top lies 1.22 eV under the given one's, and in it O87–H251 also forms."], "run_times": ["r²SCAN relaxation in our DFT code (250 atoms): 114 s on 16 vCPUs (AMD EPYC).", "r²SCAN single point with a search for lower states in our DFT code, 5 runs (249 to 251 atoms): 163 to 328 s each on 32 vCPUs (AMD EPYC, Intel Xeon).", "sketches of the reaction's routes from a model of springs: 5 s on 2 vCPUs (AMD EPYC).", "searches for saddles and their ends with a learned potential, and not DFT (251 atoms): 56 s on one shared H100.", "r²SCAN single point in our DFT code, 3 runs (251 atoms): 57 to 93 s each on 16 vCPUs (AMD EPYC, Intel Xeon).", "r²SCAN relaxation of a reaction's end in our DFT code, 7 runs (249 to 251 atoms): 157 to 263 s each on 16 vCPUs (AMD EPYC, Intel Xeon).", "search of the reaction's routes with the learned potential PET-MAD (251 atoms): 1,622 s on 16 vCPUs (AMD EPYC).", "r²SCAN elastic band in our DFT code, 2 runs (251 atoms): 896 to 1,504 s each on 32 vCPUs (AMD EPYC, Intel Xeon).", "HSE06 relaxation in our DFT code (250 atoms): 29 s on one H200.", "HSE06 single point with a search for lower states in our DFT code, 5 runs (249 to 251 atoms): 55 to 58 s each on one H200.", "HSE06 relaxation of a reaction's end in our DFT code, 3 runs (249 to 251 atoms): 24 to 25 s each on one H200.", "HSE06 elastic band in our DFT code (251 atoms): 216 s on one H200.", "HISS single point with a search for lower states in our DFT code, 5 runs (249 to 251 atoms): 77 to 109 s each on one H200.", "RPBE single point with a search for lower states in our DFT code, 5 runs (249 to 251 atoms): 81 to 138 s each on 32 vCPUs (AMD EPYC, Intel Xeon).", "r²SCAN+rVV10 single point with a search for lower states in our DFT code, 5 runs (249 to 251 atoms): 111 to 166 s each on 32 vCPUs (AMD EPYC, Intel Xeon).", "r²SCAN displacements of hydrogen in our DFT code, 3 runs (251 atoms): 392 to 440 s each on 16 vCPUs (AMD EPYC)."]}